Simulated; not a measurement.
{"formula": "PbAlAtO6", "space_group": "P312", "property": "band gap", "method": {"name": "HSE06, without phonons or spin–orbit coupling, but for the values that name the coupling", "program": "dft", "known_error": "In our tests on 150 semiconductors to which it gave 1 to 4 eV, HSE06 missed the measured gap by 0.3 eV on average, and was up to about 1 eV too narrow in ionic ones."}, "notes": ["HSE06's band edges were sought on its k-mesh, at points where the ground state's bands lie at or near their edges, and where its own levels pointed to a narrower gap. So a place that symmetry doesn't fix is usually taken from those bands, and is only rough.", "The change that spin–orbit coupling makes to the gap is from HSE06 made self-consistent with it.", "In our tests on five halides of Tl or Pb, HSE06's gap with the coupling was 0.4 to 1.0 eV narrower than the measured one.", "Coordinates of k are in the reciprocal axes of the conventional cell.", "The remaining notes are on the crystal's structure and ground state.", "Nearly all the compounds of At from which the hull is built are copies of like elements' compounds, so a missing competing phase is likelier than usual.", "Spin–orbit coupling, left out unless a result names it, is strong in At. In our r²SCAN tests it raised four astatides' formation energies by 0.2 eV per At atom, lowered KAtF₄'s by as much, and narrowed the astatides' gaps by up to 0.9 eV."], "values": {"band_gap_eV": 1.31, "gap_type": "indirect", "valence_top_at": "near k = (0.67, −0.33, 0.16)", "conduction_bottom_at": "A", "least_direct_gap_eV": 1.59, "least_direct_gap_at": "A", "band_gap_with_spin_orbit_eV": 1.31, "least_direct_gap_with_spin_orbit_eV": 1.61}, "structure": {"cell": {"a": 5.199, "c": 5.437}, "sites": [["Pb", "1a", 0, 0, 0], ["Al", "1d", "1/3", "2/3", 0.5], ["At", "1f", "2/3", "1/3", 0.5], ["O", "6l", 0.0117, 0.3864, 0.7021]], "relaxed_in": "r²SCAN", "starting_structure": "a guess, made by putting other elements into another crystal's structure, with its cell estimated from like compounds, by learned potentials and a fit to DFT's volumes"}, "ground_state": {"method": "r²SCAN", "program": "dft", "energy_above_hull_meV_per_atom": 132, "band_gap_eV": 0.58, "band_gap_with_spin_orbit_eV": 0.58, "magnetic_order": "none"}, "notes_on_the_results": {"notes": ["The coupling changes the ground state's gap by at most a third, and on average narrows its direct gaps by under a third of the least one, so the bands are taken not to be inverted by it."]}, "run_times": {"this_property": ["HSE06 single point with band energies (9 atoms, 135 k-points, bands at 5 k-points): 53 s on 16 vCPUs (Intel Xeon).", "HSE06+SOC single point with band energies (9 atoms, 135 k-points, bands at 2 k-points): 6.9 min on 16 vCPUs (Intel Xeon).", "Together these used 2.1 vCPU-hours."]}}